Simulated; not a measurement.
{"fragment": "Rh(CF3C(O)CC(CF3)O)(CO)2", "formula": "RhC7O4F6", "face": "Rh(211)", "about": "Part of a network of reactions for the thermal atomic layer deposition of Rh on itself. The slab was cut from the crystal at rev-vdW-DF2's lattice (a = 3.811 Å), and is 8.4 Å thick, with its lowest 50% of atoms held. It has (111) terraces three atoms wide, between (100) steps. In rev-vdW-DF2's tests of this slab with Cl, CO and an adatom, a finer k-mesh than the energies' moved an energy of adsorption by up to 0.02 eV (1.3%), a wider cell (where the site was the same) by 0.006 eV (0.4%), and more held layers by 0.03 eV (1.7%), where the percentages are of those energies' mean size. The clean slab has no moment in rev-vdW-DF2, but r²SCAN+rVV10 has a magnetic state that is 2 meV an atom lower, which isn't used.", "method": "Plane-wave PAW DFT. rev-vdW-DF2 made the structures and vibrations, from starts that learned potentials proposed, and r²SCAN+rVV10, optB88-vdW and RPBE are single points on those structures. optB88-vdW is close kin to rev-vdW-DF2, so their agreement shows little, and RPBE has no dispersion, so it binds large fragments too weakly. A star marks what is adsorbed. Each fragment is alone in its cell on a clean face, where a film that grows is crowded and rough. Energies are electronic, with no zero-point energy unless they say so. The slab is Rh120, with its lowest 60 atoms held, in a cell of 1.78 nm² by 25 Å, with a dipole correction. Its k-mesh is 2×2 shifted for structures and 2×2 shifted for energies, which are extrapolated from a Gaussian smearing of 0.2 eV. Each energy had a search for lower electronic states. rev-vdW-DF2's also tested for a magnet, and the other methods have spin only where it found one. Free molecules and solids were relaxed in rev-vdW-DF2 too, in cells and meshes of their own, and each method has one cutoff for them and the slab. Atoms count as bonded within 1.22 times the sum of their covalent radii plus 0.1 Å, and hollows of different stacking aren't told apart. Wavenumbers are with the slab held still, so by the reduced mass the stretch of a bond to one of its atoms is too low, by up to about half where that atom is much the lighter.", "search": "The learned potential PET-MAD relaxed 112 starts, which were made by docking it at random sites. It then tried 96 changes to the lowest. Another learned potential relaxed 144 more starts. DFT relaxed 4 of the proposed structures.", "known_errors": ["Against 9 binding energies of H, O and small molecules on Ru, Rh and Ir, derived from measurements, the mean absolute error was 0.33 eV (29% of the mean size) in rev-vdW-DF2, 0.49 (43%) in r²SCAN+rVV10, 0.33 (29%) in optB88-vdW and 0.29 (25%) in RPBE. In rev-vdW-DF2, all of them were too strong. RPBE's error is mostly that of NH₃ and two alkanes, which it binds too weakly or not at all. In rev-vdW-DF2, 7 differences between them of over 0.2 eV (0.61 on average) were 25% off, and 100% had the right sign. So rev-vdW-DF2 missed our pass mark (0.2 eV and 25%, with differences under 50% off and 85% right in sign). Trends between faces are barely tested. No measured case had a halogen, a precursor or a large ligand, or was on Mo or a compound.", "In all 26 whole reactions that were checked against tabulated enthalpies (of metal halides, carbonyls and RuO₄), all four methods put the way from the gaseous precursor to the film too far uphill, by a mean 1.6 to 1.9 eV a molecule (47% to 57% of the mean size). Their spread doesn't show this error, and how it's shared among the steps is unknown.", "A random 75 early fragments were searched again, about three times as hard and from another seed. In rev-vdW-DF2 that found a state over 0.1 eV lower (3% of a mean formation energy) in 6 of them, by at most 0.8 eV. The larger ones among them had had about 50 to 65 starts on PET-MAD, where later ones have 112."], "first_starts_that_became_something_else_on_PET-MAD": {"Rh(CF3C(O)CC(CF3)O)(CO)* + CO*": 4, "Rh(CF3C(O)CC(CF)O)(CO)2* + 2 F*": 1, "Rh(CF3C(O)C(O)CC(CF3)O)(CO)*": 1, "Rh(CF2C(O)CC(CF3)O)(CO)2* + F*": 1}, "formation_energy_eV": {"reaction": "Rh(solid) + 7 CH4(g) + 4 H2O(g) + 6 HF(g) → Rh(CF3C(O)CC(CF3)O)(CO)2* + 21 H2(g)", "rev-vdW-DF2": 10.6, "r²SCAN+rVV10": 11.33, "optB88-vdW": 10.09, "RPBE": 14.32, "range": "4.23 eV, 37% of their mean size (1.24 eV without RPBE)", "signs": "agree"}, "in_rev-vdW-DF2": {"bonded": "Rh to 5 Rh; C to 1 Rh (×2); O to 1 Rh; C to 2 Rh", "bonds_to_the_slab_Å": {"Rh1–Rh(s)": [2.65, 2.65, 2.68, 2.69, 2.74], "C2–Rh(s)": [1.99], "C4–Rh(s)": [2.0], "O6–Rh(s)": [2.1], "C8–Rh(s)": [2.07, 2.13]}, "own_bonds_Å": {"Rh1–C2": 2.05, "C2–O3": 1.17, "Rh1–C4": 2.01, "C4–O5": 1.18, "O6–C7": 1.27, "C7–C8": 1.43, "C8–C9": 1.45, "Rh1–O10": 2.18, "C9–O10": 1.25, "C9–C11": 1.55, "C11–F12": 1.35, "C11–F13": 1.34, "C11–F14": 1.36, "C7–C15": 1.54, "C15–F16": 1.35, "C15–F17": 1.35, "C15–F18": 1.35}, "bader_charge_e": -0.86, "bader_charges_e": {"Rh1": 0.38, "C2": 0.85, "O3": -1.07, "C4": 0.83, "O5": -1.06, "O6": -1.03, "C7": 0.82, "C8": -0.24, "C9": 0.89, "O10": -1.05, "C11": 1.77, "F12": -0.63, "F13": -0.61, "F14": -0.63, "C15": 1.78, "F16": -0.62, "F17": -0.61, "F18": -0.61}, "work_function_eV": {"clean": 5.14, "with_it": 5.78}, "d_band_centre_of_the_bonded_atoms_when_clean_eV": -1.76, "largest_move_of_a_slab_atom_Å": 0.22, "wavenumbers_cm-1": "19 32 36 38 45 51 59 79 98 118 124 135 138 152 167 174 193 205 249 258 277 299 328 337 361 365 367 400 413 445 465 486 491 499 564 583 627 678 691 711 757 835 1042 1075 1095 1125 1129 1144 1228 1317 1400 1474 1814 1833", "poses_and_their_eV_above_it_on_the_structures_mesh": [["Rh to 5 Rh; C to 1 Rh (×2); O to 1 Rh; C to 2 Rh", 0.0], ["Rh to 5 Rh; C to 1 Rh (×3); O to 1 Rh; C to 2 Rh", 0.24], ["Rh to 5 Rh; C to 1 Rh (×4); O to 1 Rh (×2); C to 3 Rh", 0.49], ["Rh to 5 Rh; C to 1 Rh (×4); O to 1 Rh; C to 2 Rh", 0.53]], "structure_Å": "Rh1 0.00 0.00 0.88; C2 1.86 0.62 1.46; O3 2.39 0.82 2.49; C4 -1.26 1.32 1.71; O5 -1.27 1.96 2.70; O6 -4.05 -3.44 1.45; C7 -3.03 -3.14 2.16; C8 -1.73 -2.89 1.64; C9 -0.51 -2.66 2.39; O10 0.22 -1.64 2.29; C11 0.10 -3.77 3.28; F12 -0.78 -4.78 3.50; F13 0.49 -3.28 4.47; F14 1.19 -4.30 2.67; C15 -3.38 -2.99 3.66; F16 -2.34 -2.48 4.36; F17 -3.70 -4.19 4.19; F18 -4.43 -2.16 3.81; Rh(s) 0.34 -1.20 -1.46; Rh(s) -0.20 1.48 -1.36; Rh(s) 2.22 0.61 -0.50; Rh(s) -2.40 1.06 0.09; Rh(s) -1.90 -1.63 0.01; Rh(s) -3.77 -3.39 -0.62; Rh(s) -1.29 -4.23 0.05"}, "run_times": ["a search for a fragment's poses with the learned potential PET-MAD (138 atoms): 1,695 s on 16 vCPUs (AMD EPYC).", "relaxations with a learned potential, and not DFT (138 atoms): 38 s on one shared H100.", "rev-vdW-DF2 relaxation of a slab, 5 runs (120 to 138 atoms): 124 to 1,528 s each on 16 vCPUs (AMD EPYC, Intel Xeon).", "rev-vdW-DF2 single point on a slab, with a search for lower electronic states, 3 runs (120 to 138 atoms): 351 to 1,864 s each on 16 vCPUs (Intel Xeon).", "r²SCAN+rVV10 single point on a slab, with a search for lower electronic states, 2 runs (120 to 138 atoms): 295 to 348 s each on 16 vCPUs (AMD EPYC).", "optB88-vdW single point on a slab, with a search for lower electronic states, 2 runs (120 to 138 atoms): 85 to 126 s each on 16 vCPUs (AMD EPYC).", "RPBE single point on a slab, with a search for lower electronic states, 2 runs (120 to 138 atoms): 85 to 174 s each on 16 vCPUs (AMD EPYC, Intel Xeon).", "rev-vdW-DF2 force constants of an adsorbate by finite differences in the DFT code, 3 runs (138 atoms): 1,574 to 3,391 s each on 16 vCPUs (AMD EPYC, Intel Xeon)."]}